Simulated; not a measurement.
{"material": "amorphous Al₈₆Hf₁₄ oxide", "family": "amorphous high-κ oxides", "design": {"base": "Al", "second": "Hf", "second_percent": 14, "third": null, "third_percent": 0, "fourth": null, "fourth_percent": 0, "nitrogen": 0}, "nominal_atomic_percent": {"Al": 33.46, "Hf": 5.45, "O": 61.09}, "method": "One cell of this glass, which learned potentials quenched from the melt and DFT then relaxed. One cell's values scatter about the glass's. Springs kept the hot anions from pairing. So fast a quench leaves more disorder than a real glass has, and the composition may really crystallise or unmix. VASP then calculated the cells in r²SCAN+rVV10 at one k-point, without spin. A cell counts as relaxed if no force is over 0.15 eV/Å. A learned potential proposes how the ions follow a strain or a field, and directions in which it slides are pinned. That can leave one cell's modulus a fifth too high. The moduli are Voigt's averages, an upper bound. Neighbours are counted within 1.32 times the cation's usual distance to its three nearest anions, and their means are over the cations. The mean bond length averages each kind of bond's median. The formation energy is from the elements' crystals and molecules, whose runs had their own cutoff and k-meshes, with no correction. The electrons' responses are plain r²SCAN's. The spectrum is of independent electrons on a finer mesh, with the empty bands raised by HSE06's shift. Tauc's line is fitted where α is 30,000 to 200,000 per cm, and no gap is given where it ends well below the cells' lowest transitions. The index is at 633 nm, from ε∞ in a finite field, with that spectrum's dispersion.", "check_against_measurements": {"summary": "Against measurements on dense films and bulk glasses of oxides and oxynitrides, this method's mean error, and its root-mean-square error in a change, were: density 1% low and 5% (45 cases); Young's modulus 18% low and 21% (29 cases); index 1% high and 3% (34 cases); dielectric constant κ 3% low and 37% (76 cases); Tauc gap 13% low and 23% (31 cases, and 1 with no value). Over amorphous materials of all sorts, they were 1% high and 2% for 50 bond lengths, and 1% high and 13% for 53 coordination numbers. No formation energy or thermal conductivity was compared.", "properties": {"density": {"bar": "met", "least_change_taken_as_resolved": "12%"}, "Young's modulus": {"bar": "missed, with an error in a change of 21% (23% among films), against a bar of 11% and 64% for predicting no change", "least_change_taken_as_resolved": "26%"}, "refractive index": {"bar": "missed, with an error in a change of 4.1% among films, against a bar of 3.5% and 19% for predicting no change", "least_change_taken_as_resolved": "7%"}, "dielectric constant κ": {"bar": "missed, with an error in a change of 37% (45% among films), against a bar of 15% and 90% for predicting no change", "least_change_taken_as_resolved": "57%"}, "Tauc gap": {"bar": "missed, with an error in a change of 23%, against a bar of 9% and 39% for predicting no change", "least_change_taken_as_resolved": "26%"}, "mean bond length": {"bar": "missed, with an error in a change of 2.7% among films, against a bar of 2% and 22% for predicting no change", "least_change_taken_as_resolved": "4%"}, "mean coordination number": {"bar": "missed, with an error in a change of 13% (15% among films), against a bar of 10% and 69% for predicting no change", "least_change_taken_as_resolved": "17%"}}}, "atoms_in_the_cell": {"Al": 34, "Hf": 6, "O": 63}, "density_g_per_cm3": 4.426, "youngs_modulus_gpa": 157.262, "mean_coordination": 4.925, "mean_bond_length_angstrom": 1.872, "formation_energy_ev_per_atom": -3.301, "static_dielectric_constant": 10.052, "refractive_index": 1.759, "tauc_gap_ev": 5.84, "bulk_modulus_gpa": 117.386, "shear_modulus_gpa": 61.588, "electronic_dielectric_constant": 3.04, "hse06_gap_between_levels_at_gamma_ev": 5.298, "failures": [], "structure_from_the_learned_potential": {"cubic_cell_side_angstrom": 10.422, "positions_angstrom": {"Al": [[0.505, 2.482, 7.858], [0.497, 5.619, 8.018], [6.862, 9.416, 7.581], [2.881, 4.734, 9.855], [8.37, 2.58, 8.662], [7.276, 7.793, 4.638], [4.489, 6.558, 4.353], [9.936, 1.287, 3.75], [4.645, 8.87, 2.281], [2.05, 0.657, 5.723], [10.056, 7.019, 5.189], [9.524, 8.456, 2.655], [1.752, 8.411, 7.492], [1.872, 3.401, 2.403], [4.527, 1.277, 3.51], [9.654, 9.803, 6.358], [7.121, 10.342, 3.172], [1.965, 7.651, 2.878], [7.738, 6.147, 8.783], [4.31, 10.152, 7.506], [0.147, 10.385, 9.46], [2.838, 3.487, 7.128], [4.363, 3.587, 1.682], [2.607, 7.264, 0.098], [9.429, 3.711, 2.533], [5.217, 6.568, 0.816], [2.393, 6.335, 5.845], [8.646, 1.039, 0.879], [7.049, 4.772, 4.229], [9.31, 3.946, 5.73], [3.083, 10.079, 10.037], [5.38, 7.274, 7.123], [4.239, 3.613, 4.857], [1.46, 0.094, 2.102]], "Hf": [[10.277, 6.061, 0.713], [5.64, 1.093, 0.012], [6.885, 1.662, 5.858], [7.132, 4.224, 0.668], [7.55, 8.68, 0.072], [5.669, 3.893, 8.126]], "O": [[7.174, 0.201, 1.435], [3.683, 7.41, 1.655], [7.918, 8.801, 3.308], [1.504, 0.174, 0.244], [5.654, 0.241, 6.549], [0.163, 7.307, 3.479], [1.914, 1.929, 6.999], [8.078, 0.931, 4.271], [5.583, 7.662, 3.665], [1.93, 6.57, 7.649], [10.065, 1.653, 9.127], [0.299, 9.515, 7.891], [1.187, 7.766, 5.806], [9.359, 1.983, 2.11], [2.759, 6.549, 4.004], [4.277, 10.085, 0.868], [7.557, 3.74, 5.578], [0.593, 4.605, 2.281], [7.696, 7.976, 8.625], [3.222, 1.295, 4.654], [4.041, 0.722, 8.987], [3.435, 3.607, 3.234], [4.08, 6.886, 6.07], [5.402, 4.991, 1.659], [3.983, 6.157, 10.004], [6.586, 8.156, 6.201], [9.125, 4.434, 0.812], [6.829, 2.25, 7.831], [6.199, 5.838, 7.747], [2.752, 9.773, 6.762], [4.61, 3.12, 6.556], [9.049, 8.367, 5.585], [5.053, 8.671, 8.102], [5.382, 10.173, 3.364], [2.578, 9.359, 2.868], [7.657, 4.09, 2.722], [5.488, 3.221, 10.14], [2.803, 3.667, 0.83], [0.292, 0.462, 5.313], [6.895, 6.157, 10.408], [1.228, 7.595, 1.238], [10.254, 10.066, 2.692], [9.0, 7.594, 1.169], [2.697, 4.525, 5.72], [4.929, 1.938, 1.848], [9.898, 3.141, 4.269], [1.512, 5.807, 10.02], [9.588, 6.146, 9.074], [2.492, 8.585, 9.286], [6.706, 10.204, 9.328], [9.229, 10.008, 0.056], [8.071, 6.206, 4.492], [7.737, 4.285, 8.933], [1.233, 4.015, 8.18], [5.328, 5.024, 4.511], [5.945, 8.186, 1.118], [3.684, 3.989, 8.559], [10.123, 5.484, 6.257], [8.18, 0.12, 6.943], [9.408, 2.884, 7.129], [7.73, 2.181, 10.348], [5.607, 2.346, 4.396], [1.371, 1.739, 2.72]]}}, "structure_relaxed_by_dft": {"cubic_cell_side_angstrom": 10.398, "positions_angstrom": {"Al": [[0.555, 2.502, 7.935], [0.497, 5.615, 8.039], [6.853, 9.406, 7.572], [2.749, 4.689, 9.695], [8.363, 2.569, 8.658], [7.27, 7.794, 4.641], [4.477, 6.537, 4.333], [9.897, 1.282, 3.752], [4.641, 8.837, 2.281], [2.046, 0.677, 5.703], [10.01, 6.991, 5.189], [9.498, 8.446, 2.661], [1.746, 8.38, 7.463], [1.881, 3.4, 2.352], [4.495, 1.28, 3.463], [9.626, 9.803, 6.351], [7.09, 10.333, 3.166], [1.951, 7.634, 2.885], [7.726, 6.141, 8.745], [4.282, 10.109, 7.491], [0.144, 10.327, 9.457], [2.945, 3.405, 7.058], [4.349, 3.572, 1.525], [2.588, 7.231, 0.099], [9.42, 3.696, 2.535], [5.174, 6.538, 0.787], [2.381, 6.288, 5.825], [8.62, 1.033, 0.87], [7.048, 4.765, 4.246], [9.304, 3.933, 5.748], [3.074, 10.046, 10.023], [5.361, 7.264, 7.103], [4.245, 3.588, 4.769], [1.457, 0.099, 2.108]], "Hf": [[10.238, 6.055, 0.749], [5.626, 1.086, 10.398], [6.825, 1.672, 5.847], [7.126, 4.228, 0.678], [7.521, 8.639, 0.077], [5.7, 3.897, 8.099]], "O": [[7.146, 0.194, 1.422], [3.661, 7.388, 1.64], [7.891, 8.792, 3.3], [1.497, 0.16, 0.261], [5.62, 0.243, 6.543], [0.146, 7.282, 3.477], [1.921, 1.931, 7.013], [8.051, 0.932, 4.278], [5.569, 7.654, 3.663], [1.941, 6.535, 7.637], [10.048, 1.632, 9.15], [0.288, 9.485, 7.873], [1.183, 7.724, 5.795], [9.31, 1.972, 2.119], [2.747, 6.518, 3.99], [4.277, 10.04, 0.86], [7.544, 3.737, 5.617], [0.596, 4.608, 2.293], [7.682, 7.968, 8.59], [3.226, 1.379, 4.668], [4.016, 0.718, 8.96], [3.456, 3.613, 3.139], [4.068, 6.849, 6.052], [5.395, 4.981, 1.644], [3.927, 6.099, 9.96], [6.556, 8.165, 6.186], [9.126, 4.395, 0.796], [6.821, 2.231, 7.838], [6.209, 5.837, 7.7], [2.734, 9.751, 6.724], [4.697, 3.091, 6.485], [9.027, 8.366, 5.575], [5.022, 8.64, 8.101], [5.355, 10.156, 3.352], [2.573, 9.345, 2.89], [7.664, 4.119, 2.731], [5.451, 3.234, 10.145], [2.742, 3.647, 0.74], [0.293, 0.477, 5.306], [6.877, 6.152, 10.36], [1.213, 7.601, 1.249], [10.232, 10.048, 2.707], [8.957, 7.574, 1.189], [2.712, 4.472, 5.693], [4.877, 1.917, 1.803], [9.867, 3.128, 4.279], [1.463, 5.844, 10.002], [9.546, 6.137, 9.061], [2.469, 8.563, 9.256], [6.69, 10.173, 9.303], [9.198, 9.963, 0.071], [8.075, 6.199, 4.527], [7.711, 4.273, 8.922], [1.294, 4.025, 8.326], [5.329, 5.014, 4.497], [5.919, 8.144, 1.116], [3.729, 3.965, 8.49], [10.126, 5.463, 6.272], [8.161, 0.151, 6.94], [9.448, 2.932, 7.183], [7.697, 2.182, 10.33], [5.617, 2.339, 4.315], [1.371, 1.748, 2.701]]}}, "run_times": ["melt and quench on the learned potential PET-MAD-S 1.6, 6 runs (100 to 103 atoms): 2,833 to 3,914 s each on 4 vCPUs (Intel Xeon).", "r²SCAN+rVV10 relaxation in VASP, 6 runs (100 to 103 atoms): 230 to 356 s each on 16 vCPUs (AMD EPYC, Intel Xeon).", "r²SCAN response to a field in VASP, 4 runs (100 to 103 atoms): 511 to 815 s each on 16 vCPUs (AMD EPYC, Intel Xeon).", "r²SCAN+rVV10 force constants in VASP, 4 runs (100 to 103 atoms): 363 to 607 s each on 16 vCPUs (AMD EPYC, Intel Xeon).", "r²SCAN+rVV10 elastic constants in VASP, 6 runs (100 to 103 atoms): 562 to 1,075 s each on 16 vCPUs (AMD EPYC, Intel Xeon).", "HSE06 levels in VASP, 4 runs (100 to 103 atoms): 101 to 160 s each on 16 vCPUs (AMD EPYC, Intel Xeon).", "r²SCAN optical spectrum in VASP, 4 runs (100 to 103 atoms): 309 to 583 s each on 16 vCPUs (AMD EPYC, Intel Xeon)."]}